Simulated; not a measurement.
{"formula": "TlAg2YBr6", "space_group": "R3", "property": "refractive index and optical absorption", "method": {"name": "r²SCAN+rVV10 by independent particles, moved to HSE06's gap, without excitons, local fields, phonons or spin–orbit coupling", "program": "dft", "known_error": "In our tests on 54 crystals with direct gaps over 1.2 eV, it missed the refractive index measured below the gap by 3% on average, while Abbe numbers were about a quarter too high, and absorption near the edge was often only half the measured."}, "notes": ["If p, d or f levels of Tl form a band edge, spin–orbit coupling mixes them, which can brighten a weak or forbidden transition, though not one that parity forbids.", "The onsets share the error of HSE06's gap. In our tests on 80 compounds of Cu or Ag, HSE06 missed the measured gap by 0.35 eV on average, and was usually too narrow.", "In our tests on five halides of Tl or Pb, HSE06's gap with the coupling was 0.4 to 1.0 eV narrower than the measured one.", "Coordinates of k are in the reciprocal axes of the conventional cell.", "The remaining notes are on the crystal's structure and ground state.", "r²SCAN+rVV10 puts Cu's and Ag's filled d levels too high, so such a compound's gap is typically 1 to 2 eV too narrow, and can close."], "values": {"refractive_index_at_long_wavelengths": 2.03, "electronic_permittivity": 4.1, "refractive_index_at_589_nm": 2.09, "refractive_index_at_589_nm_by_polarisation": {"across c": 2.1, "along c": 2.09}, "birefringence_at_long_wavelengths": 0.007, "birefringence_at_589_nm": 0.007, "abbe_number": 21, "onset_of_direct_absorption_at_1_per_μm_eV": 4.18, "onset_above_band_gap_eV": 0.63, "onset_of_direct_absorption_at_10_per_μm_eV": 4.37, "direct_absorption_at_589_nm_per_μm": 0, "efficiency_of_an_ideal_solar_cell_0.5_μm_thick_by_direct_absorption_percent": 0.1}, "structure": {"cell": {"a": 7.269, "c": 20.093}, "sites": [["Tl", "3a", 0, 0, 0], ["Ag", "3a", 0, 0, 0.1838], ["Ag", "3a", 0, 0, 0.7048], ["Y", "3a", 0, 0, 0.5207], ["Br", "9b", 0.0001, 0.3429, 0.114], ["Br", "9b", 0.0748, 0.7377, 0.2746]], "relaxed_in": "r²SCAN+rVV10", "starting_structure": "a calculated one from the Alexandria database"}, "ground_state": {"method": "r²SCAN+rVV10", "program": "dft", "energy_above_hull_meV_per_atom": 46, "magnetic_order": "none"}, "notes_on_the_results": {"notes": ["Every transition is moved up by 0.83 eV, which makes the least direct gap 3.65 eV, as in HSE06. The band gap in HSE06 is 3.55 eV, and without phonons nothing is absorbed between the two.", "The transition across r²SCAN+rVV10's least direct gap, at a point near k = (0, 0, 0.12), is weak: its Kane energy 2|p|²/m is 0.02 eV, as a mean over polarisations (0.03 across c and 0.00 along c). The first transition at that point whose mean Kane energy is 1 eV or more lies 1.26 eV higher.", "Direct absorption that is under 1 per μm, but can still matter in a thick piece, begins at the least direct gap of 3.65 eV.", "The polarisations' onsets lie close together: their spread, from where one reaches 1 per μm to where all do, is 0.03 eV.", "Up to 11 eV, the mean ε₂, smoothed by 0.1 eV, has peaks of 4.7 at 5.2 eV, 5.1 at 6.6 eV and 5.0 at 8.1 eV."]}, "run_times": {"this_property": ["HSE06 single point with band energies (10 atoms, 50 k-points, bands at 3 k-points): 49 s on 16 vCPUs (Intel Xeon).", "r²SCAN+rVV10 single point with independent-particle optics (10 atoms, 4×4×4 k-mesh, 111 bands, k·p interpolation between the k-points): 66 s on 4 vCPUs (Intel Xeon).", "r²SCAN+rVV10 single point with independent-particle optics (10 atoms, 4×4×4 k-mesh, 1 k-point for the optics, 28 empty bands): 67 s on 4 vCPUs (Intel Xeon).", "Together these used 22 vCPU-minutes."]}}